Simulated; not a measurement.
{"formula": "BaSr2(PO4)2", "space_group": "R-3m", "property": "phonon spectrum", "method": {"name": "harmonic phonons by finite displacements in r²SCAN", "program": "The DFT code for the forces and phonopy 4.13 for the interpolation, with our own scripts for the force constants and sums", "known_error": "In our tests of r²SCAN on insulators without moments, the highest optical frequency at Γ, without any longitudinal shift, was typically 1.3% from the measured one (91 crystals) and the entropy at 298 K 1.2% (62), with nine in ten within about 6 and 4%, but one soft polar mode was 30% too low."}, "notes": ["The force constants are from frozen waves at 4 distinct wavevectors, on a superlattice that is at least 10 Å across.", "The LO–TO splitting is from Born charges and ε∞ found by perturbation theory with r²SCAN.", "The optical frequencies at Γ are without the shift of the longitudinal modes.", "The sums over the modes are given whether or not the crystal survives to each temperature, and leave out anharmonicity and thermal expansion.", "An instability between the calculated wavevectors could be missed, as could a weak one to a uniform strain.", "The Debye temperature is that of a Debye spectrum with the same mean frequency, and can lie far from the usual one, which rests on the sound waves.", "The dispersion's lines are in the reciprocal axes of the conventional cell, and run from Γ up to the wave that doubles the primitive cell. A point with * is interpolated, which is least sure for the lowest branches, and can make a real mode imaginary. At ζ = 0 the longitudinal modes have their shift for that direction.", "Wavevectors q are in the reciprocal axes of the conventional cell.", "The remaining notes are on the crystal's structure and ground state.", "The gap in r²SCAN is typically 20 to 30% too narrow, by our tests."], "structure": {"cell": {"a": 5.448, "c": 20.258}, "sites": [["Ba", "3a", 0, 0, 0], ["Sr", "6c", 0, 0, 0.208], ["P", "6c", 0, 0, 0.4101], ["O", "6c", 0, 0, 0.3341], ["O", "18h", 0.1541, 0.8459, 0.5636]], "relaxed_in": "r²SCAN", "starting_structure": "a calculated one from the Materials Project"}, "values": {"has_imaginary_modes": false, "highest_frequency_cm-1": 1109, "optical_frequencies_at_gamma_cm-1": [70, 91, 91, 127, 131, 131, 133, 133, 138, 157, 159, 159, 190, 218, 218, 231, 245, 245, 412, 412, 442, 442, 549, 551, 551, 559, 559, 613, 936, 936, 993, 993, 1002, 1002, 1023, 1048], "highest_longitudinal_frequency_at_gamma_cm-1": 1109, "frequencies_at_zone_boundary_cm-1": {"q = (0, 0, 3/2)": [64, 64, 69, 83, 83, 90, 90, 116, 137, 138, 138, 138, 142, 160, 160, 226, 233, 233, 236, 236, 266, 408, 408, 447, 447, 550, 550, 560, 560, 597, 605, 933, 936, 990, 990, 1005, 1005, 1050, 1109], "q = (0, 1/2, 1)": [70, 72, 76, 84, 101, 121, 123, 125, 144, 151, 165, 166, 176, 180, 189, 204, 221, 233, 241, 246, 277, 404, 439, 442, 448, 548, 551, 560, 568, 574, 599, 928, 930, 991, 1002, 1012, 1038, 1042, 1072], "q = (1/2, 0, 1/2)": [70, 75, 89, 96, 104, 110, 121, 129, 132, 149, 151, 167, 177, 189, 189, 206, 224, 227, 244, 254, 267, 406, 406, 442, 473, 550, 553, 559, 568, 575, 598, 929, 931, 989, 1004, 1012, 1015, 1040, 1089]}, "dispersion_cm-1": {"(ζ, 0, 0)": {"ζ = 0": [0, 0, 0, 70, 91, 92, 127, 131, 133, 133, 138, 157, 159, 159, 190, 198, 218, 231, 245, 245, 271, 412, 412, 442, 444, 549, 551, 559, 559, 570, 613, 936, 936, 993, 993, 1002, 1023, 1048, 1088], "ζ = 3/4*": [66, 67, 84, 86, 96, 110, 111, 124, 127, 140, 148, 161, 167, 168, 182, 201, 225, 232, 242, 250, 263, 407, 415, 445, 454, 547, 550, 560, 563, 584, 603, 930, 933, 990, 1004, 1006, 1022, 1039, 1092], "ζ = 3/2": [70, 72, 76, 84, 101, 121, 123, 125, 144, 151, 165, 166, 176, 180, 189, 204, 221, 233, 241, 246, 277, 404, 439, 442, 448, 548, 551, 560, 568, 574, 599, 928, 930, 991, 1002, 1012, 1038, 1042, 1072]}, "(ζ, ζ, 0)": {"ζ = 0": [0, 0, 0, 70, 91, 92, 127, 131, 133, 133, 138, 157, 159, 159, 190, 198, 218, 231, 245, 245, 271, 412, 412, 442, 444, 549, 551, 559, 559, 570, 613, 936, 936, 993, 993, 1002, 1023, 1048, 1088], "ζ = 1/3*": [63, 78, 88, 101, 103, 117, 133, 138, 146, 156, 158, 166, 168, 179, 187, 212, 220, 233, 241, 258, 261, 404, 420, 445, 462, 545, 553, 564, 571, 572, 596, 927, 930, 994, 998, 1021, 1033, 1045, 1064], "ζ = 1/2": [70, 72, 76, 84, 101, 121, 123, 125, 144, 151, 165, 166, 176, 180, 189, 204, 221, 233, 241, 246, 277, 404, 439, 442, 448, 548, 551, 560, 568, 574, 599, 928, 930, 991, 1002, 1012, 1038, 1042, 1072]}, "(0, 0, ζ)": {"ζ = 0": [0, 0, 0, 70, 91, 91, 127, 131, 131, 133, 133, 138, 159, 159, 172, 218, 218, 231, 245, 245, 269, 412, 412, 442, 442, 551, 551, 559, 559, 583, 613, 936, 936, 993, 993, 1002, 1002, 1048, 1109], "ζ = 3/4*": [36, 36, 69, 71, 88, 88, 112, 112, 129, 137, 137, 138, 160, 160, 165, 225, 225, 228, 242, 242, 267, 410, 410, 445, 445, 551, 551, 560, 560, 588, 611, 934, 937, 992, 992, 1004, 1004, 1049, 1109], "ζ = 3/2": [64, 64, 69, 83, 83, 90, 90, 116, 137, 138, 138, 138, 142, 160, 160, 226, 233, 233, 236, 236, 266, 408, 408, 447, 447, 550, 550, 560, 560, 597, 605, 933, 936, 990, 990, 1005, 1005, 1050, 1109]}}, "density_of_states": {"bin_width_cm-1": 100, "percent_of_modes": [11, 28, 15, 0, 10, 14, 1, 0, 0, 9, 12, 0]}, "mean_frequency_cm-1": 422, "mean_frequency_by_element_cm-1": {"Ba": 113, "Sr": 124, "P": 638, "O": 481}, "debye_temperature_of_the_mean_frequency_K": 809, "widest_gap_cm-1": 314, "branch_groups": [{"branches": 21, "range_cm-1": [0, 277], "kinetic_energy_percent": {"O": 48, "Sr": 28, "Ba": 14}}, {"branches": 4, "range_cm-1": [404, 473], "kinetic_energy_percent": {"O": 99}}, {"branches": 6, "range_cm-1": [545, 613], "kinetic_energy_percent": {"O": 78, "P": 22}}, {"branches": 2, "range_cm-1": [927, 937], "kinetic_energy_percent": {"O": 99}}, {"branches": 6, "range_cm-1": [989, 1109], "kinetic_energy_percent": {"O": 56, "P": 44}}], "zero_point_energy_meV_per_atom": 78.4, "vibrational_free_energy_meV_per_atom": {"50 K": 78, "100 K": 76, "200 K": 65, "298 K": 47, "600 K": -42, "1000 K": -214}, "vibrational_entropy_J_per_K_mol_atoms": {"50 K": 1.8, "100 K": 6.4, "200 K": 14.5, "298 K": 21.0, "600 K": 35.0, "1000 K": 46.8}, "isochoric_heat_capacity_J_per_K_mol_atoms": {"50 K": 4.1, "100 K": 9.1, "200 K": 14.5, "298 K": 17.6, "600 K": 22.1, "1000 K": 23.8}, "isochoric_specific_heat_at_298_K_J_per_g_K": 0.456, "mean_on_site_force_constant_N_per_m": {"Ba": 133, "Sr": 93, "P": 999, "O": 310}, "rms_displacement_along_one_axis_at_298_K_Å": {"Ba": 0.086, "Sr": 0.09, "P": 0.072, "O": 0.099}, "rms_displacement_along_one_axis_at_0_K_Å": {"Ba": 0.037, "Sr": 0.042, "P": 0.041, "O": 0.06}, "rms_displacement_by_axis_at_298_K_Å": {"Ba": {"c": 0.065, "perpendicular to c": 0.095}, "Sr": {"c": 0.087, "perpendicular to c": 0.092}, "P": {"c": 0.07, "perpendicular to c": 0.072}, "O": {"c": 0.087, "perpendicular to c": 0.105}}}, "ground_state": {"method": "r²SCAN", "program": "dft", "energy_above_hull_meV_per_atom": 13, "magnetic_order": "none"}, "notes_on_the_results": {"notes": ["The zone's boundary is listed only where a wave doubles the cell. The softest mode there has 53% of its kinetic energy on Ba, 28% on O and 12% on P, and moves the atoms mostly perpendicular to c. Ba moves furthest."]}, "run_times": {"this_property": ["r²SCAN single point, 13 runs (13 atoms, 128 k-points): 10 to 27 s each on 4 vCPUs (AMD EPYC), summing to 5.2 min.", "r²SCAN single point, 32 runs (26 atoms, 64 k-points): 11 to 19 s each on 16 vCPUs (AMD EPYC), summing to 7.7 min.", "r²SCAN DFPT permittivity and Born charges with their ground state (13 atoms, 108 k-points, further k-points of its own for the field's response): 17 s on 4 vCPUs (Intel Xeon 6975P-C).", "phonopy, phonon spectrum and thermal properties from given force constants (13 atoms): 4 s on 4 vCPUs (AMD EPYC).", "phonopy, phonon density of states from given force constants (13 atoms): 3 s on 4 vCPUs (AMD EPYC).", "phonopy, phonon dispersion from given force constants (13 atoms): 2 s on 4 vCPUs (AMD EPYC).", "Together these used 2.4 vCPU-hours."]}}